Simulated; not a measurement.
{"formula": "TiMo3Mn2B4", "space_group": "Amm2", "property": "orbital make-up of the electronic states", "method": {"name": "r²SCAN, with Löwdin's projections of the states", "program": "our DFT code", "known_error": "In our tests on 61 crystals, our DFT code and VASP agreed within 0.05 eV on a centre and 1 point on a share nine times in ten, but another choice of orbitals often changes a share by 10 to 60% of itself, and typically moves a centre by 0.1 eV, or by 0.3 for an early metal's d and 0.7 for a metal's p."}, "notes": ["Our DFT code projects the states on free atoms' orbitals, made orthogonal by Löwdin's method, and our own script averages over energy, so counts and shares are approximate.", "A shell's centre is the mean energy of the middle 80% of its filled states, over all its element's atoms, and its marks are the means around their 10% and 90% points. Its count includes its share of the bonds, so a formally empty shell has one too.", "Energies are from the Fermi level, and states are counted down to −12 eV, or −17 for Ti 3d, Mo 4d and B 2p. A shell may have gaps between its marks, so its centre is a mean and needn't be a level. Weight in a distant band can pull a mark far out, and the centre too.", "Densities of states are of both spins, and are converged to about 5%, except beside narrow peaks and in dips. Those at the Fermi level are averaged over about 0.1 eV, so beside a steep edge they take in its tail.", "The rest of the states lies in shells that aren't named, such as most elements' outer s, or in no orbital, as between the atoms. Most metals' empty p shells aren't projected on, so their neighbours' counts and shares take in part of that weight.", "The remaining notes are on the crystal's structure and ground state.", "r²SCAN can give a metal moments that are too large, or that the real one lacks, and can choose the wrong order."], "values": {"filled_shells": {"Ti 3d": {"electrons_per_atom": 2.9, "centre_eV": -2.4, "lower_mark_eV": -6.0, "upper_mark_eV": -0.4}, "Mo 4d": {"electrons_per_atom": 5.2, "centre_eV": -3.3, "lower_mark_eV": -6.9, "upper_mark_eV": -0.8}, "Mn 3d": {"electrons_per_atom": 5.7, "centre_eV": -2.46, "lower_mark_eV": -4.6, "upper_mark_eV": -0.7}, "B 2p": {"electrons_per_atom": 2.6, "centre_eV": -4.2, "lower_mark_eV": -7.6, "upper_mark_eV": -1.9}}, "states_at_the_fermi_level_per_eV_per_atom": 0.4, "mean_states_per_eV_per_atom_in_ranges_from_the_fermi_level": {"−1.5 to 0 eV": 0.55, "−0.3 to 0 eV": 0.43, "0 to 0.3 eV": 0.38, "0 to 1.5 eV": 0.45}, "shares_at_the_fermi_level_percent": {"Mo 4d": 42, "Mn 3d": 28, "Ti 3d": 16, "B 2p": 7, "the rest": 7}, "states_at_the_fermi_level_per_eV_per_atom_of_its_element": {"Ti 3d": 0.65, "Mo 4d": 0.56, "Mn 3d": 0.55, "B 2p": 0.069}}, "structure": {"cell": {"a": 3.165, "b": 8.159, "c": 8.248}, "sites": [["Ti", "2a", 0, 0, 0], ["Mo", "2a", 0, 0, 0.3577], ["Mo", "4d", 0, 0.1776, 0.6785], ["Mn", "4e", 0.5, 0.2481, 0.9277], ["B", "2b", 0.5, 0, 0.5662], ["B", "2b", 0.5, 0, 0.7883], ["B", "4e", 0.5, 0.1101, 0.1777]], "relaxed_in": "r²SCAN", "starting_structure": "a calculated one, made by putting other elements into a structure from the Materials Project or the Crystallography Open Database and relaxing it with the learned potential PET-OMat"}, "ground_state": {"method": "r²SCAN", "program": "our DFT code", "energy_above_hull_meV_per_atom": 24, "magnetic_order": "antiferromagnetic"}, "notes_on_the_results": {"notes": ["Within 1.5 eV of the Fermi level the density of states, per eV and atom and averaged over about 0.1 eV, is highest (0.83) at the lower end of that range. Within 1.5 eV of the Fermi level it is lowest (0.36) at +0.80 eV."]}, "run_times": {"this_property": ["Our DFT code, r²SCAN single point with density of states (20 atoms, 275 k-points, 1,344-point k-mesh for the density of states, spin-polarised): 3.8 min on 16 vCPUs (AMD EPYC)."]}}